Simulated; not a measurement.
{"reaction": "Fe(acnac)2 → Fe(acnac) + acnac", "what": "Loss of acnac from bis(4-methylamino-3-penten-2-onato)iron as a radical, in the gas", "ligands": {"acnac": "4-methylamino-3-penten-2-onato"}, "about": "Each species is calculated as one uncharged molecule in vacuum, in its lowest form found, whatever its form in a real solid, liquid or vapour. Molecules are chosen to fill series, and some have never been made.", "series": ["Loss of acnac from M(acnac)2 as a radical, in the gas", "Loss of X from FeX2 as a radical, in the gas"], "method": {"program": "The DFT code, in Gaussian basis sets, with all electrons and scalar relativity (X2C).", "structures": "Shapes, conformers and spins were searched with the learned potential OrbMol-v2. The lowest few of each spin were then relaxed in PBE0-D3(BJ), which also gave the harmonic vibrations. That used x2c-TZVPPall on C and H, and the energies' basis on other atoms.", "energies": "Single points on those structures, each with a search for lower electronic states, in x2c-TZVPPall (quadruple zeta from K on) with added diffuse functions, and with no counterpoise correction. Open shells are unrestricted, and so is a singlet where that lowers it. Each species has the spin that is lowest in ωB97M-V, which is the main method. ωB97M(2) is a double hybrid. Its second-order term can fail badly for a partly filled d shell, above all in the first row.", "thermal_terms": "An ideal gas at 1 bar, of rigid rotors with PBE0-D3(BJ)'s unscaled harmonic vibrations. The entropy of modes under about 100 cm⁻¹ is damped by Grimme's formula. Only one conformer counts, so entropies and free energies of floppy molecules are rough. All the methods share these terms, and the spin–orbit shift.", "charges_and_bond_orders": "Intrinsic charges and spin populations come from the DFT code's own form of intrinsic atomic orbitals, and bond orders are Wiberg–Mayer indices in similar orbitals.", "spin_orbit_coupling": "Only degenerate radicals' first-order lowering is counted, from their PBE0 orbitals, or for a free atom from the DFT code's built-in PBE atom."}, "check_against_measurements": "This reaction counts as unchecked, as the check had too few cases like it. On 30 measured transition metals' bond enthalpies (nearly all to F, Cl or methyl, and none of them to Zr or Hf), ωB97M-V is off by a mean of 18 kJ/mol (4.8%), and passes the marks that were set beforehand.", "check_of_the_search": "Of 139 random reactions that were searched again, with 2.5 times the effort and other random starts, 0 of 263 species and 2 of 32 saddles came out over 4 kJ/mol lower. The largest fall in a barrier was 41 kJ/mol (13%). The reaction enthalpies moved by a mean of 0.1 kJ/mol (0.04%). That leaves out 1 whose repeat hadn't ended.", "doubts": ["Some of these results are doubtful; see the notes after them."], "products_less_reactants": {"enthalpy_at_298_K_kJ_per_mol": {"ωB97M-V": 448.0, "PBE0-D3(BJ)": 461.6, "r²SCAN-D4": 461.8, "ωB97M(2)": 453.1}, "agreement": "The 4 values agree on its sign. They span 14 kJ/mol, or 3% of ωB97M-V's.", "its_parts_kJ_per_mol": {"ωB97M-V electronic energy": 458.6, "spin–orbit shift": 0.0, "PBE0-D3(BJ) zero-point energy": -11.3, "heating to 298 K": 0.7}, "PBE0-D3(BJ)_entropy_at_298_K_J_per_mol_K": 206, "ωB97M-V_Gibbs_energy_at_1_bar_kJ_per_mol": {"298 K": 386, "500 K": 344, "700 K": 302}, "D3(BJ)_dispersion's_part_of_PBE0's_value_kJ_per_mol": 20.5}, "the_broken_bond_in_PBE0-D3(BJ)": {"ligand": "acnac", "binds": "by 2 of its 2 possible donor atoms", "distances_Å": {"Fe–N": 2.015, "Fe–O": 1.933}, "sum_of_those_bonds'_orders": 0.69, "ligand's_intrinsic_charge_e": -0.68, "ligand's_Bader_charge_e": -0.72, "electronic_energy_to_part_the_unrelaxed_fragments_kJ_per_mol": 549, "their_relaxation_afterwards_kJ_per_mol": {"the rest": -23, "the ligand": -54}}, "ceilings_on_the_rate": {"method": "A rough ceiling, as no path was searched: the equilibrium constant, times the rate at which the two products would rejoin if every collision of hard spheres 5 Å across did so, and at most kT/h. A barrier to rejoining, a change of spin or the need to line up makes the real rate lower, perhaps by powers of ten. It's the forward rate alone, in the high-pressure limit, so a small molecule at a reactor's pressure can be far slower, and a surface far faster. The rates aren't checked against measurements, and an error of 10 kJ/mol changes one 8-fold at 300 °C. The methods share their entropies, whose error can be tenfold too, and isn't in the spread.", "200 °C": {"log10_of_the_rate_per_s": {"ωB97M-V": -28.9, "PBE0-D3(BJ)": -30.4, "r²SCAN-D4": -30.4, "ωB97M(2)": -29.5}, "spread_across_methods_in_powers_of_ten": 1.5, "in_ωB97M-V": {"set_by": "the products' parting", "ΔH_kJ_per_mol": 446, "log10_of_the_prefactor_of_exp(−ΔH/RT)_per_s": 20.4}}, "300 °C": {"log10_of_the_rate_per_s": {"ωB97M-V": -20.3, "PBE0-D3(BJ)": -21.5, "r²SCAN-D4": -21.5, "ωB97M(2)": -20.7}, "spread_across_methods_in_powers_of_ten": 1.3, "in_ωB97M-V": {"set_by": "the products' parting", "ΔH_kJ_per_mol": 445, "log10_of_the_prefactor_of_exp(−ΔH/RT)_per_s": 20.3}}, "400 °C": {"log10_of_the_rate_per_s": {"ωB97M-V": -14.2, "PBE0-D3(BJ)": -15.3, "r²SCAN-D4": -15.3, "ωB97M(2)": -14.6}, "spread_across_methods_in_powers_of_ten": 1.1, "in_ωB97M-V": {"set_by": "the products' parting", "ΔH_kJ_per_mol": 444, "log10_of_the_prefactor_of_exp(−ΔH/RT)_per_s": 20.2}}}, "species": [{"species": "Fe(acnac)2", "name": "bis(4-methylamino-3-penten-2-onato)iron", "formula": "C12H20FeN2O2", "spin": "quintet", "⟨S²⟩_in_ωB97M-V": 6.023, "spins_tried": ["singlet", "triplet", "quintet"], "electronic_energies_of_other_low_spins_over_this_one_kJ_per_mol": {"triplet": {"ωB97M-V": 32.6, "PBE0-D3(BJ)": 57.0, "r²SCAN-D4": 37.0, "ωB97M(2)": 6.3}}, "starts_relaxed": {"by the learned potential": 46, "by DFT, until clearly higher": 4}, "in_PBE0-D3(BJ)": {"bonds_to_the_centre": [{"ligand": "acnac", "count": 2, "binds": "by 2 of its 2 possible donor atoms", "distances_Å": {"Fe–N": 2.015, "Fe–O": 1.933}, "sum_of_those_bonds'_orders": 0.69, "ligand's_intrinsic_charge_e": -0.68}], "angles_degrees": {"N–Fe–N": [113], "N–Fe–O": [93, 116, 117], "O–Fe–O": [127]}, "centre's_charge_e": {"intrinsic": 1.35, "Bader": 1.44}, "centre's_intrinsic_spin_population": 3.71, "dipole_moment_D": 2.91, "highest_filled_level_eV": -5.03, "orbital_gap_eV": 4.38, "zero_point_energy_kJ_per_mol": 804.4, "entropy_at_298_K_J_per_mol_K": 631, "strongest_harmonic_infrared_bands_[cm⁻¹,km/mol]": [[1434, 182], [1460, 213], [1524, 254], [1569, 933], [1633, 367]], "atoms_Å": "Fe 0.000 0.000 0.000; C -3.584 -1.024 2.266; C -2.656 -0.451 1.234; N -1.371 -0.694 1.304; C -0.862 -1.513 2.384; C -3.242 0.343 0.217; C -2.588 0.984 -0.821; C -3.376 1.804 -1.800; O -1.328 0.949 -1.037; H -4.614 -0.739 2.069; H -3.315 -0.676 3.267; H -3.523 -2.115 2.284; H -1.287 -2.522 2.376; H -1.062 -1.073 3.367; H 0.220 -1.609 2.282; H -4.314 0.470 0.266; H -3.211 1.421 -2.809; H -4.443 1.798 -1.583; H -3.012 2.833 -1.784; C 2.927 -2.791 -1.635; C 2.294 -1.655 -0.884; N 0.998 -1.474 -0.945; C 0.192 -2.375 -1.741; C 3.160 -0.821 -0.136; C 2.808 0.290 0.613; C 3.871 1.069 1.329; O 1.618 0.736 0.760; H 2.512 -3.750 -1.315; H 2.733 -2.704 -2.707; H 4.003 -2.812 -1.480; H 0.264 -3.412 -1.394; H -0.854 -2.075 -1.673; H 0.472 -2.356 -2.799; H 4.211 -1.073 -0.163; H 3.644 1.097 2.396; H 4.865 0.648 1.184; H 3.863 2.101 0.973"}}, {"species": "Fe(acnac)", "name": "(4-methylamino-3-penten-2-onato)iron", "formula": "C6H10FeNO", "spin": "quartet", "⟨S²⟩_in_ωB97M-V": 4.006, "spins_tried": ["doublet", "quartet", "sextet"], "electronic_energies_of_other_low_spins_over_this_one_kJ_per_mol": {"sextet": {"ωB97M-V": 13.8, "PBE0-D3(BJ)": -13.9, "r²SCAN-D4": -3.1, "ωB97M(2)": 6.0}}, "starts_relaxed": {"by the learned potential": 58, "by DFT, until clearly higher": 3}, "in_PBE0-D3(BJ)": {"bonds_to_the_centre": [{"ligand": "acnac", "count": 1, "binds": "by 2 of its 2 possible donor atoms", "distances_Å": {"Fe–N": 1.933, "Fe–O": 1.906}, "sum_of_those_bonds'_orders": 0.77, "ligand's_intrinsic_charge_e": -0.61}], "angles_degrees": {"N–Fe–O": [110]}, "centre's_charge_e": {"intrinsic": 0.61, "Bader": 0.68}, "centre's_intrinsic_spin_population": 2.89, "dipole_moment_D": 3.22, "highest_filled_level_eV": -3.98, "orbital_gap_eV": 2.59, "zero_point_energy_kJ_per_mol": 401.9, "entropy_at_298_K_J_per_mol_K": 433, "strongest_harmonic_infrared_bands_[cm⁻¹,km/mol]": [[1428, 240], [1456, 147], [1512, 190], [1556, 459], [1611, 277]], "atoms_Å": "Fe 0.000 0.000 0.000; C 3.467 2.042 1.059; C 2.340 1.332 0.364; N 1.339 0.872 1.088; C 1.348 1.058 2.524; C 2.459 1.221 -1.048; C 1.635 0.645 -2.015; C 2.075 0.704 -3.449; O 0.512 0.051 -1.835; H 3.938 1.387 1.797; H 3.097 2.915 1.602; H 4.225 2.369 0.352; H 1.362 2.116 2.804; H 0.447 0.616 2.948; H 2.209 0.574 2.997; H 3.360 1.666 -1.447; H 1.308 1.216 -4.034; H 3.028 1.212 -3.579; H 2.149 -0.312 -3.840"}}, {"species": "acnac", "name": "the neutral radical of the 4-methylamino-3-penten-2-onato ligand", "formula": "C6H10NO", "smiles": "C[N]C(C)=CC(C)=O", "spin": "doublet", "⟨S²⟩_in_ωB97M-V": 0.788}], "notes_on_the_results": {"doubts": ["The methods disagree on the spin of Fe(acnac): the sextet is lower in PBE0-D3(BJ) and r²SCAN-D4. Every value is for the quartet."]}, "run_times": ["search over shapes, conformers and spins, with the learned potential OrbMol-v2, 3 runs (18 to 37 atoms): 53 to 273 s each on 4 vCPUs (AMD EPYC, Intel Xeon).", "PBE0-D3(BJ) relaxations and vibrations, in the DFT code (37 atoms): 4,395 s on 16 vCPUs (AMD EPYC).", "single points in four functionals, with PBE0's charges and bond orders, in the DFT code, 2 runs (37 atoms): 668 to 1,007 s each on 16 vCPUs (AMD EPYC, Intel Xeon).", "PBE0-D3(BJ) relaxations and vibrations, in the DFT code, 2 runs (18 to 19 atoms): 93 to 1,393 s each on 8 vCPUs (AMD EPYC).", "single points in four functionals, with PBE0's charges and bond orders, in the DFT code, 3 runs (18 to 19 atoms): 47 to 1,122 s each on 8 vCPUs (AMD EPYC).", "PBE0-D3(BJ) single points of the two unrelaxed fragments, in the DFT code (19 atoms): 44 s on 16 vCPUs (AMD EPYC)."]}